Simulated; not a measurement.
{"formula": "MnAl6Si2", "space_group": "P-62m", "property": "magnetic moments under pressure", "method": {"name": "r²SCAN, from cells of slightly less and more volume with the shape and atoms relaxed, at 0 K", "program": "dft", "known_error": "In our tests of r²SCAN on three strongly magnetic metals, the net moment's fall with pressure was within 12% of the measured one in two of them, but three times too small in YFe₂, and in 29 crystals whose d ln m/d ln V was 1 or more, another meta-GGA found no magnetic order in half, and typically differed by a factor of two in the rest."}, "notes": ["The remaining notes are on the crystal's structure and ground state.", "r²SCAN can give a metal moments that are too large, or that the real one lacks, and can choose the wrong order."], "values": {"log_moment_slope_with_log_volume": 3.87, "hydrostatic_bulk_modulus_GPa": 89.1}, "structure": {"cell": {"a": 6.745, "c": 3.52}, "sites": [["Mn", "1a", 0, 0, 0], ["Al", "3f", 0.3744, 0, 0], ["Al", "3g", 0.7429, 0, 0.5], ["Si", "2d", "1/3", "2/3", 0.5]], "relaxed_in": "r²SCAN", "starting_structure": "a calculated one from the Alexandria database"}, "ground_state": {"method": "r²SCAN", "program": "dft", "energy_above_hull_meV_per_atom": 142, "magnetic_order": "antiferromagnetic"}, "notes_on_the_results": {"notes": ["With 2% less and more volume (steps of 0.02 in ln V), and the shape and atoms relaxed, in the same magnetic order, the pressure changes by +1.87 and −1.69 GPa, which is a bulk modulus of 89.1 GPa. Each 1% of volume changes a by 0.24% and c by 0.53%.", "The integral of the spin density's size, which is 0.28 μB per atom, changes by −7.88% when squeezed and by +7.60% when stretched, so d ln m/d ln V is 3.87."]}, "run_times": {"this_property": ["r²SCAN relaxation in a fixed cell, 8 runs (36 atoms, 196 k-points, spin-polarised): from 62 s (2 steps) to 2.0 min (4 steps) on 16 vCPUs (AMD EPYC), summing to 12 min."]}}